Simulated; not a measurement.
{"formula": "MgRhSn3", "space_group": "C2/m", "property": "Mössbauer parameters", "of": {"nucleus": "119Sn"}, "method": {"name": "r²SCAN", "program": "dft", "known_error": "In our tests its isomer shifts missed 27 measured ones by 0.12 mm/s on average, and its splittings were typically a quarter off, and too large for tin(II)."}, "notes": ["The parameters are for atoms at rest. Velocities are for the γ ray of 23.87 keV. The splitting has the sign of eQVzz, for the excited level's tabulated quadrupole moment Q of −132 mb (Stone, IAEA, INDC(NDS)-0833, 2021). A site's number counts its element's sites in the structure's order.", "The isomer shift is against CaSnO₃ or SnO₂, from the density at the nucleus by a straight line that is fitted to the measured shifts of 27 sites. How well it ranks similar crystals hasn't been tested.", "Spin–orbit coupling is left out, which can move the gradients at and beside Sn. In our tests it moved some heavy elements' by next to nothing, and Bi's in Bi₂Se₃ by over half.", "The remaining notes are on the crystal's structure and ground state.", "r²SCAN puts grey tin, the reference for Sn, about 0.1 eV per atom too far below white tin, the metal (against the real difference in Mehl et al., arXiv:2010.07168). So a metal's formation energy can be about 0.1 eV too high for each Sn atom, as our fit to measured intermetallics also finds, with a wide scatter. That changes its energy above the hull only where elemental Sn is a competing phase."], "values": {"sites": {"Sn1": {"isomer_shift_mm_per_s": 2.34, "quadrupole_splitting_mm_per_s": 1.34, "Vzz_1e21_V_per_m2": -15.8, "asymmetry": 0.35, "Vzz_axis": "towards a neighbouring Mg"}, "Sn2": {"isomer_shift_mm_per_s": 2.16, "quadrupole_splitting_mm_per_s": -1.19, "Vzz_1e21_V_per_m2": 13.6, "asymmetry": 0.57, "Vzz_axis": "at 86° to its shortest bond (to Rh)"}}, "mean_isomer_shift_mm_per_s": 2.22}, "structure": {"cell": {"a": 9.906, "b": 8.591, "c": 6.643, "beta": 125.7}, "sites": [["Mg", "4i", 0.056, 0, 0.254], ["Rh", "4i", 0.2642, 0, 0.1207], ["Sn", "4i", 0.4101, 0, 0.641], ["Sn", "8j", 0.2004, 0.1993, 0.7453]], "relaxed_in": "r²SCAN", "starting_structure": "a calculated one from the Alexandria database"}, "ground_state": {"method": "r²SCAN", "program": "dft", "energy_above_hull_meV_per_atom": 86, "magnetic_order": "none"}, "notes_on_the_results": {"notes": ["By Löwdin's projections, Sn1's valence shell holds 1.58 s and 2.58 p electrons, of which the p orbital along the axis of Vzz holds 1.01 electrons, and the two across it 0.79 each on average; Sn2's valence shell holds 1.54 s and 2.74 p electrons, of which the p orbital along the axis of Vzz holds 0.85 electrons, and the two across it 0.94 each on average. These counts move charge from anions to cations, so they compare only between sites with like neighbours, and to about 0.03 electron. In our tests such counts followed large changes of a gradient, but not always those of about 10%. In a few test crystals an s electron was worth about +3.6 mm/s of shift, and a p electron −0.4."]}, "run_times": {"this_property": ["r²SCAN single point with electric field gradients, 2 runs (10 atoms): 17 s (810 k-points) and 32 s (1,859 k-points) on 16 vCPUs (AMD EPYC).", "r²SCAN single point (10 atoms, 392 k-points): 16 s on 16 vCPUs (AMD EPYC).", "Together these used 17 vCPU-minutes."]}}